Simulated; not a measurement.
{"formula": "Ti4C2As", "space_group": "Cmcm", "property": "plasma frequency and Fermi velocity", "method": {"name": "r²SCAN", "program": "The DFT code and BoltzTraP2 26.3.1", "known_error": "In our tests on 28 metals, its plasma frequencies missed the measured ones by 13% in the median and were mostly too high, most of all in the magnets Fe and FeSn, at 1.7 and 2.6 times the measured."}, "notes": ["BoltzTraP2 interpolated the bands from 220 irreducible k-points. The sums over the Fermi surface are at 300 K, without spin–orbit coupling. The plasma frequency is Drude's, unscreened. All electrons are taken to have one mean free path λ, which isn't calculated. Correlations that make electrons heavier are left out."], "values": {"plasma_frequency_eV": 2.71, "rms_fermi_velocity_1e5_m_per_s": 3.1, "resistivity_times_mean_free_path_1e-16_ohm_m2": 22.0, "lowest_plasma_frequency_eV": 2.18, "highest_plasma_frequency_eV": 3.37, "resistivity_times_mean_free_path_along_best_axis_1e-16_ohm_m2": 14.2, "resistivity_times_mean_free_path_along_worst_axis_1e-16_ohm_m2": 37.7}, "structure": {"cell": {"a": 3.222, "b": 10.31, "c": 10.82}, "sites": [["Ti", "4a", 0, 0, 0], ["Ti", "4c", 0, 0.4223, 0.25], ["Ti", "8f", 0, 0.2618, 0.6058], ["C", "8f", 0, 0.3652, 0.0617], ["As", "4c", 0, 0.1084, 0.25]], "relaxed_in": "r²SCAN", "starting_structure": "a calculated one from the Alexandria database"}, "ground_state": {"method": "r²SCAN", "program": "dft", "energy_above_hull_meV_per_atom": 31, "magnetic_order": "none"}, "notes_on_the_results": {"notes": ["The plasma frequency is 3.37 eV along a, 2.44 along b and 2.18 along c, with a root mean square of 2.71. On their own k-mesh, these sums have 0.38 states per eV and atom at the Fermi level.", "The resistivity times λ is 14.2 × 10⁻¹⁶ Ω m² along a, 25.3 along b and 37.7 along c, with a harmonic mean of 22.0."]}, "run_times": {"this_property": ["r²SCAN single point with band energies, 3 runs (14 atoms, 240 k-points): from 10 s (bands at 96 k-points) to 22 s (bands at 320 k-points) on 16 vCPUs (AMD EPYC), summing to 49 s.", "BoltzTraP2, band interpolation and Boltzmann transport, 2 runs (14 atoms, 7 bands): 3 s (96 irreducible k-points) and 4 s (220 irreducible k-points) on 4 vCPUs (AMD EPYC).", "Together these used 14 vCPU-minutes."]}}